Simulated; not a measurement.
{"formula": "Fe2Si", "space_group": "P-62m", "property": "electric field gradients and quadrupole couplings", "method": {"name": "r²SCAN", "program": "dft", "known_error": "In our tests on 74 crystals, none a known magnet or with a U, 83 quadrupole couplings lay typically 10% from the measured ones, but small ones can be far off, and in four salts with nearly degenerate d orbitals Fe's Mössbauer splittings were mostly 1.6 to 3 times too large."}, "notes": ["The gradients are for atoms at rest. Vzz is the tensor's principal value of largest size. A site's number counts its element's sites in the structure's order.", "The gradients are those of the magnetic state, whose order, uneven filling of the orbitals or slight distortion can give a site a gradient or an asymmetry that the structure's symmetry forbids. Where it makes a site's atoms differ, the largest is given.", "The remaining notes are on the crystal's structure and ground state.", "r²SCAN puts the magnetic metals Cr, Fe and Co too low in energy beside many of their compounds, so one that has been made can seem unstable, most of all where that element is among its competing phases.", "r²SCAN can give a metal moments that are too large, or that the real one lacks, and can choose the wrong order."], "caution": "Some of these results are doubtful; see the notes after them.", "structure": {"cell": {"a": 6.334, "c": 2.987}, "sites": [["Fe", "3f", 0.3918, 0, 0], ["Fe", "3g", 0.732, 0, 0.5], ["Si", "1a", 0, 0, 0], ["Si", "2d", "1/3", "2/3", 0.5]], "relaxed_in": "r²SCAN", "starting_structure": "a calculated one from the Open Quantum Materials Database"}, "values": {"sites": {"Fe1": {"Vzz_1e21_V_per_m2": 1.93, "asymmetry": 0.53, "Vzz_axis": "at right angles to c"}, "Fe2": {"Vzz_1e21_V_per_m2": 0.74, "asymmetry": 0.88, "Vzz_axis": "along c"}, "Si1": {"Vzz_1e21_V_per_m2": 0.01}, "Si2": {"Vzz_1e21_V_per_m2": 3.91, "asymmetry": 0.0}}}, "ground_state": {"method": "r²SCAN", "program": "dft", "energy_above_hull_meV_per_atom": 14, "magnetic_order": "ferromagnetic"}, "notes_on_the_results": {"notes": ["By Löwdin's projections, Fe1's d orbitals hold 6.79 electrons, and dxy + dx²−y² − (dxz + dyz)/2 − dz² is +0.01, with z along the axis of Vzz; Fe2's d orbitals hold 6.98 electrons, and dxy + dx²−y² − (dxz + dyz)/2 − dz² is +0.01, with z along the axis of Vzz. These counts move charge from anions to cations, so they compare only between sites with like neighbours, and to about 0.03 electron. A positive imbalance makes Vzz more positive, but uneven p orbitals, which aren't counted, often outweigh it.", "At Si1 and Si2, a coarser mesh of k-points may change the gradient by up to a quarter, or by 0.04 × 10²¹ V/m² where it is small.", "At Si1 the asymmetry comes out as 0.00. Only Vzz is given as a value, and it shows only that the gradient is near zero, since in a metal so small a one may be mostly the k-mesh's noise.", "Where the asymmetry is near 1, Vzz's sign and axis say little."]}, "run_times": {"this_property": ["r²SCAN single point with electric field gradients, 2 runs (9 atoms, spin-polarised): 57 s (2,100 k-points) and 86 s (4,563 k-points) on 16 vCPUs (AMD EPYC).", "r²SCAN single point (9 atoms, 1,088 k-points, spin-polarised): 2.0 min on 4 vCPUs (AMD EPYC).", "Together these used 46 vCPU-minutes."]}}